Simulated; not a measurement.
{"material": "amorphous Sb₄₈Te₃₅Se₁₇", "family": "selector and phase-change alloys", "design": {"base": "Sb", "second": "Te", "second_percent": 35, "third": "Se", "third_percent": 17, "fourth": null, "fourth_percent": 0}, "nominal_atomic_percent": {"Sb": 48.0, "Se": 17.0, "Te": 35.0}, "method": "One cell of this glass, which learned potentials quenched from the melt and DFT then relaxed. One cell's values scatter about the glass's. The melts were cooled under a load, which was chosen to bring six trial glasses near their measured densities. So fast a quench leaves more disorder than a real glass has, and the composition may really crystallise or unmix. The cells were relaxed in r²SCAN+rVV10 at one k-point, without spin, first by VASP and then more tightly by our DFT code, which moved this cell's atoms by up to 0.07 Å. The density, the neighbours, the spectrum and HSE06's levels are our DFT code's, of the cells as it left them. The moduli, the formation energy and any dielectric constant are VASP's, of the cells as VASP had left them. A cell counts as relaxed if no force is over 0.15 eV/Å. A learned potential proposes how the ions follow a strain or a field, and directions in which it slides are pinned. That can leave one cell's modulus a fifth too high. The moduli are Voigt's averages, an upper bound. Neighbours are counted within 0.4 Å of the sum of their covalent radii but not across four-membered rings, and their means are over the atoms. The mean bond length averages each kind of bond's median. The formation energy is from the elements' crystals and molecules, whose runs had their own cutoff and k-meshes, with no correction. The electrons' responses are plain r²SCAN's. The spectrum is our DFT code's, of independent electrons on a 2×2×2 mesh, with the empty bands raised by HSE06's shift. Tauc's line is fitted where α is 100,000 to 400,000 per cm. The index is at 1550 nm, from that spectrum alone. The index leaves out the defects' absorption, below the Tauc gap or under 0.25 eV in r²SCAN. From that cut up to the foot of the range of Tauc's fit, or to 0.2 eV above the cut if that is higher, ε₂ is capped by a curve of Tauc's form, (1 − cut/E)², which is scaled to meet the spectrum there, so that ε₂ falls to zero with no step. That shape is a choice. The cut, and the share of ε₂ that the cap keeps, are the whole glass's. A nearly gapless cell's index can be a fifth from the others'. In plain r²SCAN this cell's gap is 0.49 eV at Γ, but 0.27 eV on the spectrum's mesh, so a gap at Γ overstates its band gap.", "check_against_measurements": {"summary": "Against measurements on chalcogenide films and glasses, this method's mean error, and its root-mean-square error in a change, were: density 3% low and 4% (32 cases, and 1 with no value); Young's modulus 14% low and 20% (32 cases); index 7% high and 11% (18 cases); dielectric constant κ 4% high and 24% (8 cases, and 2 with no value); Tauc gap 22% low and 29% (27 cases). Over amorphous materials of all sorts, they were 1% high and 2% for 50 bond lengths, and 1% high and 13% for 53 coordination numbers. Between like materials the Tauc gap did no better than predicting no change. There were too few cases to judge dielectric constant κ. No formation energy or thermal conductivity was compared. The check didn't have the cap on the spectrum, or our DFT code's relaxation, spectra and levels, so the errors with those are untested.", "properties": {"density": {"bar": "met", "least_change_taken_as_resolved": "10%"}, "Young's modulus": {"bar": "missed, with an error in a change of 20%, against a bar of 13% and 44% for predicting no change", "least_change_taken_as_resolved": "22%"}, "refractive index": {"bar": "missed, with an error in a change of 11%, against a bar of 3.5% and 22% for predicting no change", "least_change_taken_as_resolved": "13%"}, "mean bond length": {"bar": "missed, with an error in a change of 2.7% among films, against a bar of 2% and 22% for predicting no change", "least_change_taken_as_resolved": "4%"}, "mean coordination number": {"bar": "missed, with an error in a change of 13% (15% among films), against a bar of 10% and 69% for predicting no change", "least_change_taken_as_resolved": "17%"}}, "failed": {"Tauc gap, between like materials": "an error in a change of 29%, against a bar of 9% and 24% for predicting no change"}}, "atoms_in_the_cell": {"Sb": 48, "Se": 17, "Te": 35}, "density_g_per_cm3": 5.785, "youngs_modulus_gpa": null, "mean_coordination": 2.54, "mean_bond_length_angstrom": 2.827, "formation_energy_ev_per_atom": -0.039, "refractive_index": 4.841, "tauc_gap_ev": 0.695, "bulk_modulus_gpa": null, "shear_modulus_gpa": null, "hse06_gap_between_levels_at_gamma_ev": 0.712, "failures": ["It gave no response to a field. As VASP had left it, its gap in r²SCAN is under 0.25 eV on the spectrum's finer mesh, which is too narrow for a finite field, and its response is left out."], "structure_from_the_learned_potential": {"cubic_cell_side_angstrom": 14.74, "positions_angstrom": {"Sb": [[1.111, 9.551, 9.707], [7.413, 10.032, 7.51], [9.86, 1.978, 12.133], [9.08, 9.217, 10.336], [10.909, 10.906, 6.17], [0.628, 14.557, 3.018], [2.495, 9.163, 5.59], [12.823, 12.738, 1.047], [3.265, 0.979, 14.678], [8.625, 4.275, 13.431], [8.328, 4.526, 3.799], [7.714, 1.101, 5.94], [7.723, 1.382, 1.215], [3.85, 13.153, 9.758], [11.84, 14.707, 6.438], [0.396, 7.75, 13.335], [10.269, 11.488, 13.034], [7.024, 9.965, 0.78], [13.099, 9.032, 0.191], [13.308, 6.448, 9.274], [7.008, 8.393, 5.143], [10.259, 4.168, 8.018], [14.71, 3.682, 0.698], [0.231, 10.355, 2.149], [1.122, 13.681, 7.488], [14.52, 2.703, 8.314], [4.686, 4.243, 1.712], [14.442, 6.748, 4.29], [3.419, 4.109, 4.341], [4.762, 9.347, 11.425], [2.697, 11.526, 1.097], [3.295, 5.92, 8.234], [6.086, 7.31, 12.938], [13.189, 2.926, 11.859], [2.495, 9.869, 13.424], [11.658, 0.697, 0.676], [8.766, 7.642, 0.499], [3.454, 2.316, 9.453], [14.671, 11.147, 4.998], [5.335, 11.811, 6.578], [4.299, 5.051, 12.376], [9.769, 14.515, 2.683], [10.678, 8.582, 2.616], [4.534, 0.035, 3.67], [7.463, 13.953, 11.323], [9.074, 6.698, 7.195], [12.861, 13.737, 10.246], [5.52, 8.305, 8.796]], "Se": [[1.586, 11.443, 11.524], [9.496, 3.397, 0.986], [12.923, 9.257, 5.454], [13.77, 8.556, 11.212], [3.458, 10.211, 7.95], [6.312, 12.313, 9.462], [2.301, 1.793, 2.332], [4.906, 8.413, 0.401], [13.393, 12.489, 7.991], [0.939, 0.236, 9.728], [2.621, 7.696, 10.795], [2.594, 12.939, 4.033], [0.835, 4.404, 4.014], [6.521, 2.337, 3.513], [2.352, 3.559, 7.355], [8.994, 0.015, 13.645], [0.392, 1.924, 13.564]], "Te": [[9.31, 13.577, 7.231], [11.149, 8.631, 8.474], [10.519, 6.462, 4.614], [7.094, 11.023, 12.909], [0.755, 7.304, 7.259], [4.967, 10.231, 4.124], [4.67, 0.168, 11.818], [10.186, 12.489, 10.201], [1.267, 13.642, 14.645], [0.192, 0.96, 5.731], [12.867, 6.568, 1.795], [12.177, 12.757, 4.205], [1.771, 8.019, 2.79], [12.832, 4.633, 6.826], [13.149, 2.131, 2.589], [10.129, 11.699, 1.28], [8.878, 10.346, 4.159], [7.713, 6.733, 10.121], [5.553, 4.212, 9.423], [6.559, 6.372, 2.46], [10.217, 1.918, 4.763], [6.056, 3.061, 13.471], [6.965, 13.436, 4.534], [4.304, 0.356, 7.603], [0.458, 4.529, 10.566], [11.043, 5.014, 10.65], [12.542, 4.759, 13.851], [8.073, 1.669, 9.971], [5.232, 13.927, 1.059], [4.244, 6.589, 5.556], [7.1, 4.537, 6.349], [11.887, 1.42, 9.056], [13.173, 11.735, 13.156], [2.805, 5.574, 0.104], [10.508, 8.613, 12.901]]}}, "structure_relaxed_by_dft": {"cubic_cell_side_angstrom": 14.955, "positions_angstrom": {"Sb": [[0.948, 9.878, 9.956], [7.49, 10.23, 7.656], [9.897, 2.079, 12.379], [9.435, 9.212, 10.483], [11.177, 11.207, 6.012], [0.772, 14.691, 3.253], [2.477, 9.271, 5.773], [12.86, 12.934, 1.044], [3.342, 0.749, 0.049], [8.551, 4.455, 13.467], [8.503, 4.597, 3.773], [7.998, 0.892, 6.108], [7.714, 1.67, 1.174], [4.09, 13.244, 10.03], [12.052, 0.007, 6.552], [0.356, 7.901, 13.511], [10.459, 11.528, 13.253], [7.08, 10.055, 0.682], [13.357, 9.119, 0.314], [13.36, 6.589, 9.486], [7.168, 8.662, 5.25], [10.35, 4.409, 8.359], [14.855, 3.86, 0.941], [0.475, 10.261, 2.226], [1.31, 14.068, 7.493], [14.528, 2.632, 8.557], [4.81, 4.435, 1.709], [14.744, 6.743, 4.528], [3.506, 4.051, 4.322], [4.738, 9.497, 11.313], [2.764, 11.526, 1.009], [3.476, 5.867, 8.17], [6.036, 7.526, 13.001], [13.674, 2.597, 12.399], [2.494, 9.967, 13.527], [11.833, 0.722, 0.695], [8.689, 7.603, 0.629], [3.368, 2.36, 9.606], [0.189, 11.18, 4.96], [5.342, 11.908, 6.67], [4.194, 5.302, 12.544], [9.728, 14.934, 2.58], [10.704, 8.606, 2.591], [4.673, 0.089, 3.792], [7.638, 14.096, 11.583], [9.246, 6.809, 7.165], [12.957, 13.91, 10.303], [5.711, 8.32, 8.848]], "Se": [[1.512, 11.657, 11.791], [9.43, 3.657, 0.854], [13.145, 9.498, 5.22], [13.94, 8.811, 11.455], [3.455, 10.483, 7.996], [6.536, 12.674, 9.435], [2.368, 1.675, 2.41], [4.949, 8.541, 0.26], [13.397, 12.92, 7.883], [0.838, 0.278, 9.762], [2.559, 7.995, 10.73], [2.78, 13.19, 4.262], [0.869, 4.407, 4.222], [6.581, 2.607, 3.558], [2.285, 3.581, 7.513], [8.957, 0.147, 13.876], [0.523, 1.967, 14.123]], "Te": [[9.573, 13.794, 7.41], [11.53, 8.734, 8.588], [10.826, 6.603, 4.688], [7.276, 11.057, 13.023], [0.771, 7.445, 7.285], [5.092, 10.344, 4.184], [4.812, 0.063, 12.085], [10.383, 12.529, 10.445], [1.31, 13.695, 14.923], [0.257, 1.086, 5.759], [13.139, 6.669, 1.762], [12.184, 13.166, 4.291], [1.911, 7.932, 2.954], [12.903, 4.715, 7.07], [13.341, 2.06, 2.655], [10.229, 11.924, 1.276], [9.019, 10.481, 4.06], [7.864, 6.815, 10.126], [5.573, 4.136, 9.361], [6.602, 6.596, 2.614], [10.24, 1.931, 4.664], [6.021, 3.282, 13.369], [7.107, 13.658, 4.556], [4.12, 0.234, 7.796], [0.383, 4.245, 10.783], [11.239, 5.293, 10.928], [12.857, 4.723, 14.071], [8.175, 1.588, 10.219], [5.382, 14.115, 1.215], [4.356, 6.471, 5.496], [7.514, 4.593, 6.403], [11.978, 1.506, 9.404], [13.3, 11.98, 13.364], [2.831, 5.708, 0.081], [10.629, 8.604, 13.078]]}}, "structure_as_vasp_had_left_it": {"cubic_cell_side_angstrom": 14.949, "positions_angstrom": {"Sb": [[0.965, 9.873, 9.938], [7.493, 10.24, 7.66], [9.926, 2.069, 12.366], [9.387, 9.237, 10.468], [11.173, 11.207, 6.006], [0.759, 14.709, 3.223], [2.512, 9.245, 5.757], [12.856, 12.916, 1.031], [3.349, 0.746, 14.941], [8.577, 4.442, 13.492], [8.504, 4.595, 3.778], [7.987, 0.882, 6.107], [7.739, 1.634, 1.178], [4.067, 13.224, 10.046], [12.047, 0.024, 6.541], [0.346, 7.856, 13.484], [10.438, 11.534, 13.246], [7.089, 10.05, 0.688], [13.336, 9.104, 0.285], [13.344, 6.61, 9.482], [7.161, 8.647, 5.26], [10.334, 4.407, 8.349], [14.877, 3.859, 0.932], [0.462, 10.263, 2.231], [1.258, 14.036, 7.508], [14.533, 2.69, 8.516], [4.802, 4.429, 1.727], [14.714, 6.74, 4.56], [3.488, 4.029, 4.339], [4.737, 9.498, 11.333], [2.77, 11.519, 1.025], [3.461, 5.848, 8.191], [6.051, 7.508, 12.997], [13.684, 2.627, 12.358], [2.488, 9.939, 13.537], [11.828, 0.719, 0.685], [8.722, 7.606, 0.595], [3.35, 2.334, 9.643], [0.218, 11.172, 4.984], [5.347, 11.932, 6.658], [4.206, 5.275, 12.538], [9.757, 14.894, 2.609], [10.728, 8.625, 2.573], [4.654, 0.108, 3.763], [7.672, 14.074, 11.568], [9.224, 6.814, 7.163], [12.956, 13.971, 10.315], [5.674, 8.34, 8.833]], "Se": [[1.511, 11.639, 11.8], [9.462, 3.633, 0.881], [13.16, 9.486, 5.238], [13.93, 8.802, 11.43], [3.463, 10.497, 7.997], [6.528, 12.669, 9.444], [2.379, 1.686, 2.388], [4.957, 8.532, 0.267], [13.382, 12.911, 7.927], [0.794, 0.271, 9.778], [2.562, 7.982, 10.733], [2.764, 13.192, 4.243], [0.854, 4.402, 4.224], [6.574, 2.589, 3.537], [2.306, 3.549, 7.503], [9.012, 0.123, 13.868], [0.53, 1.97, 14.089]], "Te": [[9.568, 13.767, 7.388], [11.489, 8.755, 8.572], [10.807, 6.605, 4.676], [7.256, 11.066, 13.018], [0.779, 7.43, 7.297], [5.077, 10.342, 4.183], [4.802, 0.109, 12.058], [10.343, 12.53, 10.451], [1.302, 13.683, 14.919], [0.234, 1.081, 5.767], [13.132, 6.661, 1.761], [12.233, 13.158, 4.284], [1.897, 7.927, 2.965], [12.89, 4.726, 7.03], [13.345, 2.062, 2.648], [10.204, 11.931, 1.286], [9.008, 10.478, 4.051], [7.835, 6.814, 10.111], [5.567, 4.109, 9.4], [6.61, 6.591, 2.608], [10.25, 1.937, 4.695], [6.037, 3.264, 13.426], [7.101, 13.653, 4.525], [4.085, 0.214, 7.813], [0.4, 4.312, 10.762], [11.221, 5.304, 10.926], [12.859, 4.732, 14.064], [8.18, 1.594, 10.214], [5.384, 14.113, 1.185], [4.372, 6.443, 5.52], [7.502, 4.568, 6.417], [11.962, 1.557, 9.363], [13.287, 11.962, 13.332], [2.825, 5.715, 0.08], [10.615, 8.596, 13.071]]}}, "notes_on_the_results": {"why_null": "Values of youngs_modulus_gpa, bulk_modulus_gpa and shear_modulus_gpa that aren't known to be sound are left out."}, "run_times": ["melt and quench on a learned NEP in LAMMPS, and an anneal on PET-MAD-S 1.6, 6 runs (100 atoms): 868 to 1,417 s each on 4 vCPUs (AMD EPYC, Intel Xeon).", "r²SCAN+rVV10 relaxation in our DFT code, 5 runs (100 atoms): 87 to 164 s each on 8 vCPUs (AMD EPYC, Intel Xeon).", "r²SCAN optical spectrum and HSE06 levels in our DFT code, 5 runs (100 atoms): 137 to 158 s each on 16 vCPUs (AMD EPYC)."]}